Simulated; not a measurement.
{"material": "amorphous Sc₀.₈Ti₀.₂O₁.₆ on monolayer MoTe₂", "family": "amorphous insulators on monolayer channels", "design": {"channel": "MoTe2", "host": "Sc", "guest": "Ti", "share": 0.2, "nitrogen": 0}, "what": "one periodic stack of amorphous Sc₀.₈Ti₀.₂O₁.₆ and monolayer MoTe₂, with two interfaces", "formula": "Mo12Sc44Ti11H8O92Te24", "method": "A stack is periodic, with one perfect trigonal prismatic sheet of 12 formula units between the two faces of a film of the insulator. The film was melted and quenched alone by the learned potential PET-MAD, with every mass set to 25 u, and four hydrogens on each face, which extra anions balance (two H₂O in an oxide). Restraints kept it within 21 Å, the anions apart, and each hydrogen on an anion near its face. That potential, with D3's dispersion, laid the sheet on the film and set the stack's height. Then r²SCAN+rVV10 relaxed its atoms for up to about eight steps at Γ, and r²SCAN at one other k-point lined up the sheet and the film's middle by the potentials at their atoms. The insulator's edges are medians over 6 cells of the glass alone, which PET-MAD quenched and r²SCAN relaxed. They are from PBE0 with 1/ε∞ of exact exchange, in one snapshot of PET-MAD's zero-point and 300 K vibrations. The sheet is cut from the 2H crystal, as r²SCAN+rVV10 relaxes that. Its edges are the free sheet's in HSE06, each moved as spin–orbit coupling moves r²SCAN's. The code is our DFT code, but for the crystal, the spin–orbit shifts and the glass's ε∞, which are VASP's.", "check_against_measurements": {"summary": "This method failed its check, against 20 barriers for holes by photoemission on MoS₂ and WS₂ of one or more layers. A change of insulator was 1.31 eV off (root mean square), where 0.5 was allowed and predicting no change gives 1.28. The values were 1.0 eV off, and the worst, one each of TiO₂ and ZnO, 2.5 eV. Three changes of channel on silica were 0.95 eV off, against 0.57. Six conduction edges by internal photoemission were from 0.4 eV too low to 1.4 eV too high. These figures are from before hydrogen was tethered to the anions in the melt. The channel's gap, which the barrier for electrons subtracts, is unchecked, as are the density, the permittivity and the bonds.", "properties": {}}, "caveats": ["The barriers rest on the dipoles of the film's faces, which the potential and the assumed amount of hydrogen set, and the standard errors leave that out. The potential feels no long-range field, and nothing keeps a film unpolarised. So a stack's barriers are for the film's middle, between faces whose own can differ by 2 eV. An insulator that is grown on a sheet may meet it quite differently, and its screening of the sheet's gap isn't included.", "A stack has a gap if r²SCAN gives it over 0.3 eV at its one k-point. The others are averaged in, and the mean is unsound if they are the majority.", "By our own rule, a cell is partly crystallised if its cations' strongest Bragg peak is over half a perfect crystal's. Glassy ones have 0.15 to 0.4 of it, and some lie between.", "The hybrid's gaps of these glasses can miss those of real films by about 2 eV either way. Silica's is 9.9 eV against a measured 8.9 (Afanas'ev and Stesmans, 2000).", "The quick quench leaves defects in some films, such as molecules of water, or silicon with under four anions."], "this_stack": {"electron_barrier_ev": 1.947, "hole_barrier_ev": 2.217, "r2scan_gap_at_one_k_point_ev": 1.515}, "mean_of_all_stacks": {"electron_barrier_ev": 1.761, "hole_barrier_ev": 2.401, "percent_with_a_gap": 100.0}, "partly_crystallised": false, "strongest_bragg_peak_of_the_cations": 0.197, "closest_pair_across_without_hydrogen": {"atoms": "Te–O", "angstrom": 3.07}, "hydrogens_on_no_anion": 0, "quench_ps": 14.7, "structure_from_learned_potential": {"lattice_angstrom": [[12.271, 0.0, 0.0], [-6.135, 10.627, 0.0], [0.0, 0.0, 24.838]], "sites_fractional": [["Mo", 0.1491, 0.6537, 0.0777], ["Te", 0.8146, 0.3172, 0.0061], ["Te", 0.8146, 0.3215, 0.1519], ["Mo", 0.3151, 0.9883, 0.079], ["Te", 0.9808, 0.6529, 0.0051], ["Te", 0.9756, 0.6514, 0.1453], ["Mo", 0.1495, 0.1536, 0.0797], ["Te", 0.8149, 0.8226, 0.006], ["Te", 0.817, 0.8207, 0.1508], ["Mo", 0.3162, 0.4878, 0.0793], ["Te", 0.9829, 0.1546, 0.0077], ["Te", 0.983, 0.1549, 0.1521], ["Mo", 0.4844, 0.8205, 0.0788], ["Te", 0.149, 0.4864, 0.0066], ["Te", 0.1501, 0.49, 0.1512], ["Mo", 0.4812, 0.3202, 0.0795], ["Te", 0.1508, 0.9895, 0.0057], ["Te", 0.1472, 0.9849, 0.1515], ["Mo", 0.6494, 0.6536, 0.0784], ["Te", 0.3152, 0.3202, 0.0073], ["Te", 0.3152, 0.3208, 0.1523], ["Mo", 0.8157, 0.9881, 0.0796], ["Te", 0.4822, 0.6531, 0.0065], ["Te", 0.4841, 0.6536, 0.1516], ["Mo", 0.6482, 0.154, 0.0798], ["Te", 0.3163, 0.8209, 0.0073], ["Te", 0.317, 0.821, 0.1496], ["Mo", 0.8104, 0.4825, 0.0767], ["Te", 0.4822, 0.154, 0.007], ["Te", 0.4806, 0.1535, 0.1521], ["Mo", 0.9826, 0.8235, 0.0769], ["Te", 0.6451, 0.4845, 0.0056], ["Te", 0.6491, 0.4868, 0.1508], ["Mo", 0.9821, 0.3217, 0.0797], ["Te", 0.6496, 0.9883, 0.0071], ["Te", 0.6488, 0.9871, 0.1519], ["O", 0.3143, 0.519, 0.2812], ["Sc", 0.7137, 0.9329, 0.6501], ["O", 0.2592, 0.3538, 0.4688], ["Sc", 0.3416, 0.3353, 0.7289], ["O", 0.9873, 0.8729, 0.3041], ["Sc", 0.5122, 0.9729, 0.747], ["Sc", 0.2765, 0.6569, 0.7646], ["Sc", 0.0287, 0.9194, 0.4552], ["O", 0.8471, 0.2264, 0.374], ["O", 0.394, 0.8249, 0.7883], ["Sc", 0.319, 0.3349, 0.3924], ["Sc", 0.8078, 0.9823, 0.5245], ["O", 0.9932, 0.1547, 0.309], ["O", 0.9967, 0.6797, 0.4678], ["O", 0.1533, 0.3187, 0.5641], ["O", 0.0813, 0.431, 0.6361], ["O", 0.7471, 0.0485, 0.5851], ["Sc", 0.9894, 0.5282, 0.7617], ["Sc", 0.1747, 0.1888, 0.5146], ["O", 0.225, 0.0592, 0.4893], ["O", 0.7098, 0.1762, 0.4903], ["O", 0.0308, 0.0527, 0.401], ["Sc", 0.6869, 0.5084, 0.7113], ["Sc", 0.0857, 0.0614, 0.3231], ["Ti", 0.2208, 0.5874, 0.6476], ["Sc", 0.794, 0.4703, 0.5738], ["O", 0.5984, 0.7549, 0.6279], ["O", 0.9919, 0.0323, 0.5158], ["O", 0.4503, 0.7709, 0.2811], ["Sc", 0.3739, 0.1161, 0.5514], ["O", 0.7694, 0.6755, 0.7639], ["Sc", 0.6935, 0.1744, 0.5679], ["O", 0.1325, 0.5002, 0.7999], ["O", 0.4636, 0.1165, 0.4811], ["Ti", 0.0106, 0.9417, 0.5831], ["O", 0.2332, 0.0237, 0.2915], ["Sc", 0.9046, 0.2846, 0.6623], ["O", 0.0187, 0.8577, 0.6503], ["O", 0.0159, 0.4923, 0.4067], ["Ti", 0.535, 0.1828, 0.6675], ["Sc", 0.4438, 0.836, 0.3616], ["O", 0.1443, 0.7295, 0.2479], ["O", 0.3489, 0.3841, 0.6433], ["O", 0.4099, 0.205, 0.6387], ["O", 0.2268, 0.972, 0.8227], ["Sc", 0.9567, 0.5023, 0.3328], ["O", 0.3435, 0.1757, 0.3896], ["O", 0.5533, 0.9233, 0.6782], ["O", 0.975, 0.6204, 0.6008], ["O", 0.3646, 0.2843, 0.5434], ["O", 0.5872, 0.2991, 0.7276], ["O", 0.019, 0.1887, 0.7914], ["O", 0.6046, 0.3045, 0.5524], ["Sc", 0.4885, 0.5967, 0.3143], ["Ti", 0.1136, 0.8551, 0.7796], ["O", 0.7839, 0.6306, 0.8937], ["Sc", 0.1587, 0.4666, 0.4416], ["O", 0.6105, 0.0139, 0.3548], ["O", 0.19, 0.148, 0.7068], ["O", 0.7087, 0.2125, 0.6754], ["Ti", 0.6117, 0.2977, 0.4757], ["O", 0.3859, 0.6116, 0.4986], ["O", 0.5252, 0.7146, 0.3742], ["O", 0.9988, 0.6805, 0.3488], ["Sc", 0.5037, 0.722, 0.5569], ["O", 0.1552, 0.902, 0.4019], ["O", 0.5253, 0.5488, 0.5771], ["O", 0.6809, 0.6723, 0.2903], ["O", 0.217, 0.7269, 0.6212], ["O", 0.9315, 0.6351, 0.7079], ["O", 0.5206, 0.0873, 0.5999], ["Sc", 0.1442, 0.3494, 0.3033], ["O", 0.6742, 0.4319, 0.6375], ["O", 0.5634, 0.3941, 0.4449], ["O", 0.2758, 0.9611, 0.5991], ["O", 0.1493, 0.0991, 0.6004], ["O", 0.1861, 0.3602, 0.7151], ["Sc", 0.7193, 0.7006, 0.582], ["O", 0.6508, 0.1336, 0.7821], ["O", 0.0784, 0.4762, 0.2886], ["O", 0.4317, 0.8316, 0.5533], ["O", 0.825, 0.9157, 0.7085], ["O", 0.2412, 0.2487, 0.3142], ["O", 0.6706, 0.7925, 0.5151], ["Sc", 0.5842, 0.0508, 0.4345], ["O", 0.4191, 0.039, 0.7001], ["Sc", 0.8126, 0.6046, 0.4587], ["O", 0.7916, 0.4262, 0.4838], ["O", 0.7774, 0.8886, 0.3537], ["O", 0.5456, 0.2386, 0.3064], ["O", 0.2908, 0.3624, 0.802], ["O", 0.78, 0.3936, 0.3208], ["Sc", 0.6849, 0.2034, 0.3318], ["Sc", 0.8364, 0.6188, 0.8228], ["Sc", 0.1373, 0.8401, 0.3104], ["O", 0.0257, 0.692, 0.81], ["Sc", 0.1287, 0.7095, 0.4123], ["Sc", 0.1001, 0.7142, 0.5359], ["O", 0.268, 0.6562, 0.4208], ["O", 0.4754, 0.4368, 0.3464], ["O", 0.647, 0.2482, 0.4054], ["Sc", 0.8833, 0.0838, 0.3779], ["Sc", 0.8608, 0.3241, 0.4406], ["Ti", 0.8609, 0.7872, 0.7089], ["O", 0.3779, 0.9237, 0.8789], ["Sc", 0.155, 0.2601, 0.6413], ["O", 0.1813, 0.8623, 0.713], ["O", 0.842, 0.8927, 0.5937], ["O", 0.3358, 0.5817, 0.6015], ["O", 0.7921, 0.4547, 0.7843], ["O", 0.0018, 0.9043, 0.7608], ["O", 0.2549, 0.762, 0.3368], ["O", 0.136, 0.625, 0.7105], ["Sc", 0.6654, 0.8142, 0.4287], ["O", 0.7654, 0.5996, 0.5376], ["Ti", 0.3153, 0.0362, 0.428], ["Sc", 0.5029, 0.3766, 0.5993], ["O", 0.8449, 0.788, 0.4321], ["O", 0.7668, 0.9981, 0.4471], ["O", 0.86, 0.3356, 0.5861], ["Sc", 0.0028, 0.0747, 0.7343], ["O", 0.405, 0.9748, 0.3961], ["Sc", 0.465, 0.5782, 0.6593], ["O", 0.9032, 0.3496, 0.7352], ["Sc", 0.8431, 0.7452, 0.3476], ["O", 0.1945, 0.3963, 0.3769], ["Sc", 0.0392, 0.3994, 0.5524], ["O", 0.9991, 0.3195, 0.4797], ["Sc", 0.3691, 0.1894, 0.3067], ["Sc", 0.6228, 0.399, 0.3623], ["Sc", 0.3389, 0.4492, 0.5408], ["O", 0.3496, 0.6245, 0.7011], ["O", 0.966, 0.1618, 0.6683], ["O", 0.2472, 0.816, 0.484], ["O", 0.1373, 0.566, 0.5197], ["Ti", 0.0583, 0.7168, 0.6618], ["Ti", 0.7248, 0.2808, 0.7505], ["Ti", 0.351, 0.7477, 0.4805], ["Ti", 0.1439, 0.3506, 0.7854], ["Sc", 0.2335, 0.0269, 0.6654], ["O", 0.5177, 0.4919, 0.716], ["Sc", 0.4014, 0.9033, 0.6198], ["O", 0.5042, 0.857, 0.4471], ["O", 0.7544, 0.6733, 0.66], ["O", 0.7525, 0.5713, 0.3815], ["O", 0.0302, 0.8447, 0.5372], ["Sc", 0.2426, 0.64, 0.2785], ["H", 0.5002, 0.8342, 0.2549], ["H", 0.7089, 0.6944, 0.2536], ["H", 0.7202, 0.8699, 0.324], ["H", 0.0729, 0.6867, 0.2242], ["H", 0.286, 0.9635, 0.8476], ["H", 0.3303, 0.8594, 0.9051], ["H", 0.7511, 0.6786, 0.9103], ["H", 0.387, 0.8791, 0.8472]]}, "structure_after_r2scan": {"lattice_angstrom": [[12.271, 0.0, 0.0], [-6.135, 10.627, 0.0], [0.0, 0.0, 24.838]], "sites_fractional": [["Mo", 0.1276, 0.6039, 0.0746], ["Te", 0.7947, 0.2717, 0.0029], ["Te", 0.7945, 0.2737, 0.1472], ["Mo", 0.2948, 0.9423, 0.0756], ["Te", 0.9608, 0.6063, 0.002], ["Te", 0.9575, 0.6041, 0.1439], ["Mo", 0.1281, 0.1056, 0.0759], ["Te", 0.7964, 0.7779, 0.0035], ["Te", 0.7964, 0.7748, 0.1464], ["Mo", 0.2954, 0.4423, 0.0755], ["Te", 0.9635, 0.1086, 0.0032], ["Te", 0.9631, 0.1089, 0.1486], ["Mo", 0.4685, 0.775, 0.0741], ["Te", 0.1291, 0.4398, 0.002], ["Te", 0.1298, 0.4417, 0.1484], ["Mo", 0.4634, 0.2753, 0.0762], ["Te", 0.1305, 0.9426, 0.0018], ["Te", 0.1282, 0.9396, 0.1485], ["Mo", 0.6292, 0.6049, 0.0744], ["Te", 0.2953, 0.2741, 0.0039], ["Te", 0.2952, 0.2746, 0.1482], ["Mo", 0.7955, 0.9444, 0.0758], ["Te", 0.4631, 0.6061, 0.002], ["Te", 0.4654, 0.608, 0.1474], ["Mo", 0.627, 0.1049, 0.0755], ["Te", 0.2966, 0.7738, 0.0042], ["Te", 0.2998, 0.7728, 0.1449], ["Mo", 0.7906, 0.4379, 0.0739], ["Te", 0.4619, 0.1087, 0.0033], ["Te", 0.4614, 0.1072, 0.1485], ["Mo", 0.9647, 0.7767, 0.0742], ["Te", 0.6258, 0.4378, 0.0013], ["Te", 0.6292, 0.4411, 0.1485], ["Mo", 0.9643, 0.2756, 0.0755], ["Te", 0.631, 0.9428, 0.0017], ["Te", 0.6288, 0.9408, 0.1485], ["O", 0.3173, 0.5305, 0.2814], ["Sc", 0.7196, 0.9436, 0.6509], ["O", 0.2641, 0.364, 0.4693], ["Sc", 0.3448, 0.3465, 0.7303], ["O", 0.9913, 0.8863, 0.305], ["Sc", 0.5169, 0.9834, 0.7488], ["Sc", 0.2817, 0.6654, 0.7668], ["Sc", 0.0315, 0.9274, 0.4555], ["O", 0.8472, 0.2331, 0.3764], ["O", 0.3959, 0.8355, 0.7895], ["Sc", 0.3225, 0.3469, 0.3923], ["Sc", 0.8117, 0.9925, 0.5253], ["O", 0.9979, 0.1677, 0.311], ["O", 0.0007, 0.695, 0.4668], ["O", 0.1585, 0.3295, 0.5647], ["O", 0.0875, 0.4417, 0.6372], ["O", 0.75, 0.0579, 0.5859], ["Sc", 0.9955, 0.5392, 0.7635], ["Sc", 0.1784, 0.1995, 0.5144], ["O", 0.23, 0.0702, 0.4903], ["O", 0.7156, 0.1887, 0.4913], ["O", 0.0331, 0.0624, 0.4027], ["Sc", 0.6919, 0.518, 0.7125], ["Sc", 0.0902, 0.0741, 0.3244], ["Ti", 0.2273, 0.598, 0.6497], ["Sc", 0.7997, 0.4814, 0.5745], ["O", 0.6026, 0.766, 0.6284], ["O", 0.9962, 0.0426, 0.5167], ["O", 0.4558, 0.779, 0.2824], ["Sc", 0.3781, 0.1267, 0.552], ["O", 0.7753, 0.6846, 0.7645], ["Sc", 0.6989, 0.1862, 0.569], ["O", 0.1361, 0.5092, 0.8015], ["O", 0.4694, 0.1298, 0.4822], ["Ti", 0.0156, 0.954, 0.584], ["O", 0.2375, 0.0381, 0.2922], ["Sc", 0.912, 0.2968, 0.6633], ["O", 0.0229, 0.8673, 0.6513], ["O", 0.021, 0.5062, 0.4064], ["Ti", 0.5398, 0.193, 0.6685], ["Sc", 0.4456, 0.8447, 0.3632], ["O", 0.1413, 0.738, 0.2457], ["O", 0.3533, 0.3951, 0.6445], ["O", 0.4143, 0.2149, 0.6397], ["O", 0.2334, 0.9823, 0.8244], ["Sc", 0.9609, 0.5172, 0.3322], ["O", 0.3501, 0.1889, 0.3907], ["O", 0.5587, 0.9346, 0.6799], ["O", 0.983, 0.6317, 0.6018], ["O", 0.369, 0.295, 0.5447], ["O", 0.5939, 0.3106, 0.7282], ["O", 0.0222, 0.1971, 0.7924], ["O", 0.6104, 0.316, 0.5534], ["Sc", 0.4923, 0.6077, 0.3143], ["Ti", 0.1194, 0.8653, 0.7811], ["O", 0.7707, 0.6221, 0.8936], ["Sc", 0.1643, 0.4823, 0.4415], ["O", 0.6138, 0.022, 0.356], ["O", 0.196, 0.1593, 0.7077], ["O", 0.7149, 0.2247, 0.676], ["Ti", 0.6188, 0.3096, 0.4765], ["O", 0.3875, 0.6221, 0.4996], ["O", 0.5279, 0.7222, 0.3759], ["O", 0.0046, 0.6959, 0.3486], ["Sc", 0.5075, 0.7321, 0.5574], ["O", 0.1606, 0.9157, 0.4019], ["O", 0.5301, 0.5593, 0.5779], ["O", 0.6839, 0.6819, 0.2909], ["O", 0.2256, 0.7394, 0.6246], ["O", 0.938, 0.6468, 0.7088], ["O", 0.5256, 0.0986, 0.6013], ["Sc", 0.1487, 0.3635, 0.3039], ["O", 0.6798, 0.4438, 0.6382], ["O", 0.5811, 0.4156, 0.4465], ["O", 0.2804, 0.9714, 0.6002], ["O", 0.1547, 0.1103, 0.6015], ["O", 0.1892, 0.37, 0.7169], ["Sc", 0.7242, 0.7118, 0.5825], ["O", 0.6571, 0.1444, 0.7826], ["O", 0.0842, 0.4909, 0.2891], ["O", 0.4364, 0.8427, 0.5548], ["O", 0.8316, 0.9251, 0.7089], ["O", 0.2447, 0.2615, 0.3161], ["O", 0.6753, 0.8023, 0.516], ["Sc", 0.5921, 0.0609, 0.4356], ["O", 0.4244, 0.0496, 0.7015], ["Sc", 0.8131, 0.6117, 0.4585], ["O", 0.7999, 0.4384, 0.4855], ["O", 0.7799, 0.8977, 0.3547], ["O", 0.5494, 0.2485, 0.3081], ["O", 0.2945, 0.3725, 0.8036], ["O", 0.7853, 0.4009, 0.322], ["Sc", 0.6878, 0.2118, 0.3327], ["Sc", 0.8404, 0.6279, 0.8236], ["Sc", 0.141, 0.8529, 0.3082], ["O", 0.0305, 0.7025, 0.8115], ["Sc", 0.1343, 0.7251, 0.4113], ["Sc", 0.1018, 0.7267, 0.535], ["O", 0.2744, 0.6734, 0.4206], ["O", 0.4803, 0.4461, 0.3465], ["O", 0.651, 0.2592, 0.4065], ["Sc", 0.8849, 0.0925, 0.3787], ["Sc", 0.8674, 0.3377, 0.4408], ["Ti", 0.8676, 0.7964, 0.7094], ["O", 0.3912, 0.9415, 0.8808], ["Sc", 0.1609, 0.2708, 0.6418], ["O", 0.1869, 0.8737, 0.7145], ["O", 0.8465, 0.9042, 0.5947], ["O", 0.341, 0.5926, 0.603], ["O", 0.7972, 0.4662, 0.7845], ["O", 0.0077, 0.9145, 0.7622], ["O", 0.2589, 0.7756, 0.3351], ["O", 0.1423, 0.6362, 0.7131], ["Sc", 0.669, 0.8224, 0.4298], ["O", 0.7735, 0.6123, 0.5387], ["Ti", 0.3209, 0.0485, 0.429], ["Sc", 0.5078, 0.3871, 0.6006], ["O", 0.8458, 0.7964, 0.4327], ["O", 0.7677, 0.0075, 0.4481], ["O", 0.8664, 0.3471, 0.5872], ["Sc", 0.0083, 0.0843, 0.7351], ["O", 0.4103, 0.9847, 0.3983], ["Sc", 0.4714, 0.5901, 0.6607], ["O", 0.9089, 0.3616, 0.736], ["Sc", 0.8465, 0.7561, 0.3474], ["O", 0.2016, 0.412, 0.3776], ["Sc", 0.0452, 0.4127, 0.5531], ["O", 0.0065, 0.3344, 0.4801], ["Sc", 0.3737, 0.2035, 0.3076], ["Sc", 0.629, 0.4095, 0.3624], ["Sc", 0.3434, 0.459, 0.5413], ["O", 0.3554, 0.6327, 0.7035], ["O", 0.9721, 0.1726, 0.6694], ["O", 0.2511, 0.8288, 0.485], ["O", 0.1413, 0.5795, 0.5198], ["Ti", 0.0657, 0.7285, 0.6628], ["Ti", 0.7307, 0.2914, 0.7507], ["Ti", 0.355, 0.7604, 0.482], ["Ti", 0.147, 0.3594, 0.7871], ["Sc", 0.2409, 0.0389, 0.6667], ["O", 0.5225, 0.5011, 0.717], ["Sc", 0.4075, 0.9143, 0.6216], ["O", 0.5087, 0.867, 0.4487], ["O", 0.7576, 0.6832, 0.6612], ["O", 0.7625, 0.5815, 0.3801], ["O", 0.035, 0.8566, 0.538], ["Sc", 0.247, 0.6535, 0.2769], ["H", 0.5077, 0.8444, 0.2573], ["H", 0.7131, 0.7102, 0.2547], ["H", 0.7208, 0.8799, 0.3258], ["H", 0.0654, 0.6896, 0.2251], ["H", 0.2922, 0.9761, 0.8501], ["H", 0.3498, 0.8789, 0.9085], ["H", 0.7026, 0.6363, 0.9023], ["H", 0.3949, 0.8938, 0.849]]}, "definitions": "The barrier for holes is the channel's valence edge less the insulator's, and that for electrons is the insulator's conduction edge less the channel's. By our own rule, the glass's valence edge passes over one filled level for every 20 anions, which in oxides usually puts it 0.2 to 0.7 eV under the highest, and with nitrogen can put it further. Its conduction edge passes over up to as many empty levels that are spread over fewer than ten atoms.", "run_times": ["r²SCAN and HSE06 on the channel in our DFT code, 2 runs (3 to 12 atoms): 17 to 235 s each on 16 vCPUs (AMD EPYC, Intel Xeon).", "melt, quench and vibrations of the glass with PET-MAD, 6 runs (104 atoms): 1,713 to 5,032 s each on 4 vCPUs (AMD EPYC).", "r²SCAN relaxation of the glass in our DFT code, 6 runs (104 atoms): 136 to 363 s each on 16 vCPUs (AMD EPYC).", "levels of the glass in our DFT code, once with HSE06 and twice with dielectric-dependent PBE0, 6 runs (104 atoms): 237 to 515 s each on 16 vCPUs (AMD EPYC, Intel Xeon).", "melt and quench of the film with PET-MAD, 16 runs (155 atoms): 1,728 to 3,609 s each on 4 vCPUs (AMD EPYC).", "relaxation of the sheet on the film with PET-MAD and D3, 16 runs (191 atoms): 370 to 751 s each on 4 vCPUs (AMD EPYC, Intel Xeon).", "r²SCAN+rVV10 relaxation of the stack in our DFT code, 16 runs (191 atoms): 115 to 387 s each on 16 vCPUs (AMD EPYC, Intel Xeon)."]}